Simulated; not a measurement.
{"formula": "SrZn3", "space_group": "Cmcm", "property": "plasma frequency and Fermi velocity", "method": {"name": "r²SCAN", "program": "The DFT code and BoltzTraP2 26.3.1", "known_error": "In our tests on 28 metals, its plasma frequencies missed the measured ones by 13% in the median and were mostly too high, most of all in the magnets Fe and FeSn, at 1.7 and 2.6 times the measured."}, "notes": ["BoltzTraP2 interpolated the bands from 3678 irreducible k-points. The sums over the Fermi surface are at 300 K, without spin–orbit coupling. The plasma frequency is Drude's, unscreened. All electrons are taken to have one mean free path λ, which isn't calculated. Correlations that make electrons heavier are left out."], "values": {"plasma_frequency_eV": 4.77, "rms_fermi_velocity_1e5_m_per_s": 6.74, "resistivity_times_mean_free_path_1e-16_ohm_m2": 15.5, "lowest_plasma_frequency_eV": 3.48, "highest_plasma_frequency_eV": 5.68, "resistivity_times_mean_free_path_along_best_axis_1e-16_ohm_m2": 11.6, "resistivity_times_mean_free_path_along_worst_axis_1e-16_ohm_m2": 24.4}, "structure": {"cell": {"a": 4.174, "b": 11.365, "c": 7.311}, "sites": [["Sr", "4c", 0, 0.0414, 0.25], ["Zn", "4c", 0, 0.7621, 0.25], ["Zn", "8f", 0, 0.3221, 0.0662]], "relaxed_in": "r²SCAN", "starting_structure": "a calculated one from the Alexandria database"}, "ground_state": {"method": "r²SCAN", "program": "dft", "energy_above_hull_meV_per_atom": 18, "magnetic_order": "none"}, "notes_on_the_results": {"notes": ["The plasma frequency is 5.68 eV along c, 4.90 along a and 3.48 along b, with a root mean square of 4.77. On their own k-mesh, these sums have 0.42 states per eV and atom at the Fermi level.", "The resistivity times λ is 11.6 × 10⁻¹⁶ Ω m² along c, 15.1 along a and 24.4 along b, with a harmonic mean of 15.5."]}, "run_times": {"this_property": ["r²SCAN single point with band energies (8 atoms, 300 k-points, bands at 99 k-points): 24 s on 4 vCPUs (Intel Xeon).", "r²SCAN single point with band energies, 9 runs (8 atoms, 300 k-points): from 10 s (bands at 320 k-points) to 36 s (bands at 1,839 k-points) on 16 vCPUs (Intel Xeon), summing to 3.7 min.", "BoltzTraP2, band interpolation and Boltzmann transport, 4 runs (8 atoms, 6 bands): from 7 s (228 irreducible k-points) to 22 s (1,400 irreducible k-points) on 4 vCPUs (AMD EPYC), summing to 49 s.", "BoltzTraP2, band interpolation and Boltzmann transport (8 atoms, 6 bands, 3,678 irreducible k-points): 40 s on 32 vCPUs (AMD EPYC).", "Together these used 85 vCPU-minutes."]}}